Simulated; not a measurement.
{"formula": "SrAg3In", "space_group": "Imma", "property": "electric field gradients and quadrupole couplings", "method": {"name": "r²SCAN", "program": "dft", "known_error": "In our tests on 74 crystals, 83 quadrupole couplings of various elements lay typically 10% from the measured ones, and within 25% four times in five, though small ones can be far off."}, "notes": ["The gradients are for atoms at rest. Vzz is the tensor's principal value of largest size. A coupling is the size of eQVzz/h, for the isotope's tabulated quadrupole moment Q (Stone, IAEA, INDC(NDS)-0833, 2021). A site's number counts its element's sites in the structure's order.", "Spin–orbit coupling is left out, which can move the gradients at and beside In. In our tests it moved some heavy elements' by next to nothing, and Bi's in Bi₂Se₃ by over half."], "caution": "Some of these results are doubtful; see the notes after them.", "values": {"sites": {"Sr": {"Vzz_1e21_V_per_m2": 3.18, "asymmetry": 0.06, "isotope": "87Sr", "quadrupole_coupling_size_MHz": 23.4, "highest_NQR_line_MHz": 3.91}, "Ag1": {"Vzz_1e21_V_per_m2": -4.32, "asymmetry": 0.74}, "Ag2": {"Vzz_1e21_V_per_m2": -6.49, "asymmetry": 0.42}, "In": {"Vzz_1e21_V_per_m2": 8.16, "asymmetry": 0.5, "Vzz_axis": "at 90° to its shortest bond (to Ag)", "isotope": "115In", "quadrupole_coupling_size_MHz": 152, "highest_NQR_line_MHz": 24.9}}}, "structure": {"cell": {"a": 6.328, "b": 12.522, "c": 6.122}, "sites": [["Sr", "4a", 0, 0, 0], ["Ag", "4c", 0.25, 0.25, 0.25], ["Ag", "8h", 0, 0.108, 0.4979], ["In", "4d", 0.25, 0.25, 0.75]], "relaxed_in": "r²SCAN", "starting_structure": "a calculated one from the Alexandria database"}, "ground_state": {"method": "r²SCAN", "program": "dft", "energy_above_hull_meV_per_atom": 86, "magnetic_order": "none"}, "notes_on_the_results": {"notes": ["By Löwdin's projections, In's p orbital along the axis of Vzz holds 0.73 electrons, and the two across it 0.85 each on average. These counts move charge from anions to cations, so they compare only between sites with like neighbours, and to about 0.03 electron. In our tests an imbalance of under 0.2 electron followed the gradient poorly.", "At Sr, Ag1 and Ag2, a coarser mesh of k-points may change the gradient by up to a quarter, or by 0.04 × 10²¹ V/m² where it is small."]}, "run_times": {"this_property": ["r²SCAN single point with electric field gradients, 2 runs (10 atoms): 19 s (2,000 k-points) and 26 s (768 k-points) on 16 vCPUs.", "r²SCAN single point (10 atoms, 360 k-points): 39 s on 4 vCPUs (Intel Xeon).", "Together these used 15 vCPU-minutes."]}}